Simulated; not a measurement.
{"formula": "Co2NiIr3", "space_group": "Cmmm", "property": "magnetocrystalline anisotropy and orbital moments", "method": {"name": "r²SCAN with spin–orbit coupling, in the projected form, by second variation, summed by tetrahedra", "program": "dft", "known_error": "On 20 ferromagnetic metals in our tests, given their measured structures and orders, it had the measured easy direction for 16 and the anisotropy constant within a factor of two for 10, but another order can reverse its sign. r²SCAN has no unique form for spins that can tilt. On 60 random magnets with small cells, in the DFT code but with smearing, older PAW data and coarser k-meshes, the spin–orbit part in its multicollinear form, which we trust less, differed from the projected form's by a median of 21%, and had the other sign for 6. In the projected form, second variation came within 10% of self-consistent runs for 56 of the 58 of those that had both."}, "notes": ["With so heavy an element, second variation can be a third off a self-consistent result.", "The anisotropy is for 0 K, and includes the dipolar energy. We haven't tested the orbital moments against measurements.", "The remaining notes are on the crystal's structure and ground state.", "r²SCAN puts the magnetic metals Cr, Fe and Co too low in energy beside many of their compounds, so one that has been made can seem unstable, most of all where that element is among its competing phases.", "r²SCAN can give a metal moments that are too large, or that the real one lacks, and can choose the wrong order."], "structure": {"cell": {"a": 3.775, "b": 11.333, "c": 7.058}, "sites": [["Co", "2a", 0, 0, 0], ["Co", "2d", 0, 0, 0.5], ["Co", "4i", 0, 0.334, 0], ["Ni", "4j", 0, 0.3354, 0.5], ["Ir", "4l", 0, 0.5, 0.2497], ["Ir", "8n", 0, 0.1675, 0.25]], "relaxed_in": "r²SCAN", "starting_structure": "a calculated one from the Alexandria database"}, "values": {"anisotropy_constant_MJ_per_m3": 5.34, "anisotropy_energy_meV_per_magnetic_atom": 0.84, "easy_axis": "c", "hard_axis": "a", "direction_is_clear_of_the_k_point_error": true, "spin_magnetisation_T": 0.14, "orbital_moments_μB": {"spins along c": {"Co1": 0.074, "Co2": 0.074, "Co3": 0.069, "Ni": 0.012, "Ir1": 0.018, "Ir2": 0.017}, "spins along b": {"Co1": 0.051, "Co2": 0.092, "Co3": 0.069, "Ni": -0.01, "Ir1": 0.034, "Ir2": 0.021}}}, "ground_state": {"method": "r²SCAN", "program": "dft", "energy_above_hull_meV_per_atom": 74, "magnetic_order": "ferrimagnetic"}, "notes_on_the_results": {"notes": ["In the calculated order, spins are parallel out to 2.70 Å, and opposed in all of the Co1–Co2 pairs at 3.53 Å and in all of the Co3–Ni pairs at 3.53 Å. An element's sites are numbered as they come in the structure. The real crystal's pattern can be another.", "Spin–orbit coupling is added to the collinear state by second variation. In r²SCAN the spin moments within atomic spheres are Co1 1.88, Co2 −2.16, Co3 1.90, Ni −0.71, Ir1 −0.05 μB. The magnetic atoms are taken to be those of Co1, Co2, Co3 and Ni.", "The easiest direction is c. Spins along b cost 0.84 meV per magnetic atom more, and along a, the hardest, 0.90. The barrier between the first two is K = 5.34 MJ/m³, to within about 0.21 from the k-points and how they are summed.", "In meV per magnetic atom, the energy along b less that along c is made of +0.94 from spin–orbit coupling in second variation with smearing, −0.06 from removing the smearing and −0.04 from the dipolar fields between the atoms (without a sample's shape). Half the change in each element's spin–orbit energy is Co −0.42, Ni +0.05, Ir +1.42. That splits what two elements cause together equally between them, and would add up to the first part if second order were exact.", "Orbital moments are means over a site's atoms, projected on orthogonalised (Löwdin) atomic orbitals, in second variation, and positive where parallel to the atom's spin.", "The anisotropy field 2|K|/M would be 95.9 T and the hardness 18.52, but no field, magnetic hardness or energy product is given as a value where μ₀M is under 0.2 T.", "The dipolar part is summed over the spin density of the run without spin–orbit coupling. It leaves out each atom's field on itself, taking an atom to be all the points that lie nearest to it.", "In its projected form, r²SCAN sees the spin density only along the direction that is being tested, so a tilt of the spins away from that direction has no exchange field.", "The finest k-mesh has 8,100 points. The directions' energies are summed on it by tetrahedra, which have no smearing but converge more slowly with the k-mesh. The density, the spin and orbital moments and the elements' shares have a Gaussian smearing of 0.1 eV. The PAW data and the cutoff, of 627 eV, are the defaults of the DFT code."]}, "run_times": {"this_property": ["r²SCAN single point (12 atoms, 300 k-points, spin-polarised): 48 s on 8 vCPUs (Intel Xeon).", "NumPy and SciPy, dipolar sum over the spin density: 6 s on 8 vCPUs (Intel Xeon).", "r²SCAN single point with force-theorem magnetic anisotropy, continued from the converged state, 2 runs (12 atoms, 300 k-points, spin-polarised): 5.9 min (2,400-point k-mesh for the non-self-consistent bands) and 18 min (8,100-point k-mesh for the non-self-consistent bands) on 8 vCPUs (Intel Xeon).", "Together these used 3.3 vCPU-hours."]}}